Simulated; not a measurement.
{"formula": "YbMnGe", "space_group": "P-62m", "property": "altermagnetism and spin splitting", "method": {"name": "r²SCAN", "program": "dft", "known_error": "Its classing of a given order agreed with a second analysis for all 137 antiferromagnets in our tests, so it is as sure as the calculated order and structure."}, "notes": ["These values belong to the calculated collinear order, which may well not be the real one, and another order would have others.", "The values leave out spin–orbit coupling.", "The remaining notes are on the crystal's structure and ground state.", "A real form can lie above another if it is made at high pressure or temperature. DFT can also misrank two forms, as r²SCAN puts rutile above anatase, and hcp Co above bcc.", "r²SCAN binds trivalent Yb too weakly, by about 0.6 eV for each Yb atom beyond its usual error, and divalent YbCl₂ by 0.4, in our tests against measurement. It also puts Yb's filled 4f levels too high, which narrows the gap of a compound of divalent Yb or closes it.", "r²SCAN can give a metal moments that are too large, or that the real one lacks, and can choose the wrong order.", "r²SCAN's large moments on Mn made several metals' volumes over 5% too large in our tests."], "caution": "The crystal's structure or ground state is in some doubt; see the notes after the results.", "structure": {"cell": {"a": 6.968, "c": 4.261}, "sites": [["Yb", "3f", 0.4233, 0, 0], ["Mn", "3g", 0.7636, 0, 0.5], ["Ge", "1a", 0, 0, 0], ["Ge", "2d", "1/3", "2/3", 0.5]], "relaxed_in": "r²SCAN", "starting_structure": "a measured one from the Crystallography Open Database"}, "values": {"is_altermagnet": false, "largest_spin_moment_within_a_sphere_μB": 4.0}, "ground_state": {"method": "r²SCAN", "program": "dft", "energy_above_hull_meV_per_atom": 17, "magnetic_order": "antiferromagnetic", "kind_of_order_is_decided_in_this_method": false}, "notes_on_the_results": {"notes": ["In the calculated order, spins are opposed in 2/3 of the Mn–Mn pairs at 2.85 Å. The real crystal's pattern can be another.", "It isn't an altermagnet, since a translation takes one spin's atoms to the other's, which makes the two spins' bands the same at every k-point. None of the orders that were searched is one.", "The remaining notes are on the crystal's structure and ground state.", "The crystal lies 17 meV per atom above another structure of this formula, a measured one (COD 1531477) in space group Pnma.", "The magnetic order is undecided, since the lowest states are too close to rank with confidence.", "In its magnetic order, a distortion strains the crystal by up to 0.4% and shifts atoms by up to 0.02 Å, which is averaged out in the structure that is given.", "Spin–orbit coupling takes the ground state's density of states at the Fermi level from 1.06 to 2.37 per eV per atom. So large a change may come from a sharp peak, and is then unreliable."]}}